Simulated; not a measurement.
{"formula": "Pt2AgIn2", "space_group": "P4/mbm", "property": "plasma frequency and Fermi velocity", "method": {"name": "r²SCAN", "program": "The DFT code and BoltzTraP2 26.3.1", "known_error": "In our tests on 28 metals, its plasma frequencies missed the measured ones by 13% in the median and were mostly too high, most of all in the magnets Fe and FeSn, at 1.7 and 2.6 times the measured."}, "notes": ["BoltzTraP2 interpolated the bands from 745 irreducible k-points. The sums over the Fermi surface are at 300 K, without spin–orbit coupling. The plasma frequency is Drude's, unscreened. All electrons are taken to have one mean free path λ, which isn't calculated. Correlations that make electrons heavier are left out."], "structure": {"cell": {"a": 7.519, "c": 3.279}, "sites": [["Pt", "4g", 0.1388, 0.6388, 0], ["Ag", "2a", 0, 0, 0], ["In", "4h", 0.3397, 0.8397, 0.5]], "relaxed_in": "r²SCAN", "starting_structure": "a calculated one from the Alexandria database"}, "values": {"plasma_frequency_eV": 6.11, "rms_fermi_velocity_1e5_m_per_s": 9.61, "resistivity_times_mean_free_path_1e-16_ohm_m2": 13.1, "lowest_plasma_frequency_eV": 5.53, "highest_plasma_frequency_eV": 7.14, "resistivity_times_mean_free_path_along_best_axis_1e-16_ohm_m2": 9.1, "resistivity_times_mean_free_path_along_worst_axis_1e-16_ohm_m2": 16.7}, "ground_state": {"method": "r²SCAN", "program": "dft", "energy_above_hull_meV_per_atom": 79, "magnetic_order": "none"}, "notes_on_the_results": {"notes": ["The plasma frequency is 5.53 eV in the ab plane and 7.14 along c, with a root mean square of 6.11. On their own k-mesh, these sums have 0.29 states per eV and atom at the Fermi level.", "The resistivity times λ is 16.7 × 10⁻¹⁶ Ω m² in the ab plane and 9.10 along c, with a harmonic mean of 13.1."]}, "run_times": {"this_property": ["r²SCAN single point with band energies (10 atoms, 252 k-points, bands at 54 k-points): 20 s on 4 vCPUs (AMD EPYC).", "r²SCAN single point with band energies, 6 runs (10 atoms, 252 k-points): from 10 s (bands at 126 k-points) to 25 s (bands at 745 k-points) on 16 vCPUs (AMD EPYC), summing to 94 s.", "BoltzTraP2, band interpolation and Boltzmann transport, 4 runs (10 atoms, 5 bands): from 9 s (54 irreducible k-points) to 12 s (745 irreducible k-points) on 4 vCPUs (AMD EPYC), summing to 44 s.", "Together these used 29 vCPU-minutes."]}}